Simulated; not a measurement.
{"formula": "BaMn2P2", "space_group": "I4/mmm", "property": "band gap and magnetic moments under pressure", "method": {"name": "r²SCAN, from cells of slightly less and more volume with the shape and atoms relaxed, at 0 K", "program": "dft", "known_error": "In our tests of r²SCAN on nine mostly stiff crystals without moments, the gap's dE/d ln V was on average 1.0 eV from the measured one and its dE/dP 7 meV per GPa, though a soft crystal's error per GPa can be many times that, and those tests say nothing of a magnet's slopes."}, "notes": ["The remaining notes are on the crystal's structure and ground state.", "r²SCAN can choose the wrong magnetic order, or give one to a crystal that really has none."], "caution": "The crystal's structure or ground state is in some doubt; see the notes after the results.", "values": {"gap_slope_with_pressure_meV_per_GPa": -47.4, "gap_slope_with_log_volume_eV": 2.59, "least_direct_gap_slope_with_log_volume_eV": 2.2, "log_moment_slope_with_log_volume": 0.44, "hydrostatic_bulk_modulus_GPa": 54.6}, "structure": {"cell": {"a": 4.036, "c": 13.07}, "sites": [["Ba", "2a", 0, 0, 0], ["Mn", "4d", 0, 0.5, 0.25], ["P", "4e", 0, 0, 0.3544]], "relaxed_in": "r²SCAN", "starting_structure": "a calculated one from the Materials Project"}, "ground_state": {"method": "r²SCAN", "program": "dft", "energy_above_hull_meV_per_atom": 0, "band_gap_eV": 0.46, "magnetic_order": "antiferromagnetic"}, "notes_on_the_results": {"notes": ["With 2% less and more volume (steps of 0.02 in ln V), and the shape and atoms relaxed, in the same magnetic order, the pressure changes by +1.13 and −1.05 GPa, which is a bulk modulus of 54.6 GPa. Each 1% of volume changes a by 0.31% and c by 0.39%.", "The r²SCAN gap changes by −52 meV when squeezed and by +51 meV when stretched, so dE/d ln V is 2.59 eV and dE/dP is −47.4 meV per GPa.", "The least direct gap changes by −44 meV when squeezed and by +44 meV when stretched, so its dE/d ln V is 2.20 eV and its dE/dP is −40.3 meV per GPa.", "The integral of the spin density's size, which is 1.69 μB per atom, changes by −0.91% when squeezed and by +0.87% when stretched, so d ln m/d ln V is 0.44.", "The remaining notes are on the crystal's structure and ground state.", "Without a U, the gap in r²SCAN of a compound with moments on an open d shell can be several times too narrow."]}, "run_times": {"this_property": ["r²SCAN relaxation in a fixed cell, 2 runs (5 atoms, 400 k-points, spin-polarised): 15 s (2 steps) and 15 s (1 step) on 4 vCPUs (AMD EPYC).", "r²SCAN relaxation in a fixed cell, 3 runs (5 atoms, 400 k-points, spin-polarised): from 8 s (1 step) to 9 s (3 steps) on 16 vCPUs (AMD EPYC), summing to 26 s.", "r²SCAN single point with band energies, 3 runs (5 atoms, 400 k-points, spin-polarised): from 14 s (bands at 41 k-points) to 16 s (bands at 42 k-points) on 4 vCPUs (AMD EPYC), summing to 45 s.", "Together these used 12 vCPU-minutes."]}}